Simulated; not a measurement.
{"formula": "MnPd2Te2", "space_group": "Ibam", "property": "Bader charges", "method": {"name": "r²SCAN, with Bader's analysis of the density", "program": "our DFT code", "known_error": "In our tests on over 100 crystals, our DFT code's and VASP's mean charges of an element differed by 0.01 e in the median, and by about 0.3 e at most, in perchlorates, where our DFT code's match a calculation with all the electrons."}, "notes": ["A Bader charge is not an oxidation state: in a salt it's usually smaller, and in an alloy it also counts how the atoms share the space.", "Our own script averages the atoms' charges, and gives any maximum of the density on a bond between two like atoms of a non-metal or metalloid to those atoms.", "Electrons between the atoms, as in an electride, count as an atom's unless the density has a maximum there.", "The values leave out spin–orbit coupling.", "The remaining notes are on the crystal's structure and ground state.", "r²SCAN can give a metal moments that are too large, or that the real one lacks, and can choose the wrong order."], "caution": "The crystal's structure or ground state is in some doubt; see the notes after the results.", "structure": {"cell": {"a": 6.604, "b": 11.09, "c": 5.662}, "sites": [["Mn", "4a", 0, 0, 0.25], ["Pd", "8j", 0.198, 0.3855, 0], ["Te", "8j", 0.2776, 0.139, 0]], "relaxed_in": "r²SCAN", "starting_structure": "a calculated one from the Alexandria database"}, "values": {"mean_charges_e": {"Mn": 0.83, "Pd": -0.24, "Te": -0.17}, "mean_basin_volumes_Å3": {"Mn": 12.0, "Pd": 19.4, "Te": 26.4}}, "ground_state": {"method": "r²SCAN", "program": "our DFT code", "energy_above_hull_meV_per_atom": 146, "magnetic_order": "antiferromagnetic"}, "notes_on_the_results": {"notes": ["The remaining notes are on the crystal's structure and ground state.", "The crystal's relaxation moved far from the starting structure.", "A non-collinear magnetic order, of which none was calculated, is likely to be lower.", "In its magnetic order, a distortion strains the crystal by up to 0.5% and shifts atoms by up to 0.02 Å, which is averaged out in the structure that is given."]}, "run_times": {"this_property": ["Our DFT code, r²SCAN single point with Bader charges (20 atoms, 288 k-points, spin-polarised): 2.6 min on 16 vCPUs (AMD EPYC)."]}}